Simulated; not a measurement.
{"material": "amorphous Si₅₉Ba₂₈Mg₁₃ oxynitride with 43% N", "nominal_atomic_percent": {"Ba": 12.13, "Mg": 5.63, "N": 24.37, "O": 32.31, "Si": 25.56}, "how_its_cells_were_made": "The learned potential PET-MAD-S 1.6 cooled 6 melts of about 98 atoms (starting temperature 3700 to 4200 K) at 81 to 93 K/ps, with its pressure corrected to DFT's, to 45% of their starting temperature, and then to 300 K in a few ps. VASP, in r²SCAN+rVV10 without spin, then relaxed each glass's atoms and volume at 0 K. Springs kept the hot anions from pairing. So fast a quench leaves more disorder than a real glass has, and the composition may really crystallise or unmix.", "cell": "Number 3 of 5. One cell's values scatter about the glass's.", "atoms_in_the_cell": {"Ba": 12, "Mg": 6, "N": 24, "O": 32, "Si": 25}, "structure": {"method": "A learned potential's quench, last relaxed in r²SCAN+rVV10 by our DFT code.", "cubic_cell_side_angstrom": 11.291, "positions_angstrom": {"Ba": [[7.18, 8.65, 5.96], [9.53, 8.22, 2.3], [3.49, 3.52, 8.61], [11.18, 2.22, 8.01], [5.11, 7.11, 9.03], [1.02, 0.1, 1.91], [0.17, 8.95, 6.2], [9.52, 5.93, 8.85], [2.05, 4.46, 3.97], [5.42, 4.83, 4.69], [7.76, 1.6, 2.47], [0.33, 3.28, 0.42]], "Mg": [[4.81, 0.49, 0.26], [2.26, 1.34, 4.85], [7.07, 0.86, 9.06], [7.97, 5.26, 1.41], [0.15, 10.36, 9.47], [4.33, 10.56, 3.5]], "N": [[3.0, 10.69, 5.63], [4.84, 0.8, 7.2], [2.53, 6.34, 8.49], [4.61, 6.48, 2.52], [7.64, 10.04, 0.99], [3.13, 10.56, 0.05], [4.69, 8.72, 4.52], [9.63, 6.24, 6.16], [3.03, 10.95, 8.58], [0.94, 0.8, 10.25], [8.44, 4.98, 3.77], [4.27, 2.28, 4.74], [4.99, 9.31, 7.35], [8.12, 3.91, 6.56], [11.24, 3.8, 5.64], [10.76, 3.36, 2.9], [5.14, 8.44, 0.42], [5.51, 3.42, 7.07], [5.06, 0.83, 2.32], [2.37, 5.13, 1.18], [7.22, 7.16, 1.07], [2.63, 7.69, 10.98], [8.22, 1.12, 10.75], [3.06, 8.91, 2.24]], "O": [[2.38, 7.18, 3.85], [4.46, 3.69, 2.32], [8.71, 1.36, 7.15], [3.44, 5.45, 6.09], [9.54, 9.99, 10.31], [0.95, 6.29, 6.24], [6.81, 1.72, 5.37], [0.39, 1.3, 4.53], [11.06, 5.88, 3.92], [7.99, 10.54, 8.2], [5.05, 5.51, 0.32], [3.6, 1.69, 10.44], [7.25, 2.86, 9.11], [7.74, 3.58, 0.5], [10.62, 10.98, 7.77], [0.46, 9.16, 3.48], [6.91, 5.38, 8.6], [2.75, 8.07, 6.4], [7.0, 6.26, 5.76], [9.22, 2.1, 4.7], [9.2, 8.32, 8.15], [0.75, 8.53, 8.99], [7.31, 8.58, 9.98], [2.54, 1.95, 2.88], [9.89, 0.02, 1.38], [0.7, 6.22, 10.5], [9.08, 10.32, 5.69], [5.63, 10.98, 9.66], [9.7, 3.44, 9.95], [9.87, 5.57, 1.55], [0.81, 7.39, 1.64], [2.22, 1.76, 6.86]], "Si": [[6.88, 8.74, 0.32], [8.3, 2.8, 10.48], [3.1, 0.43, 7.04], [10.98, 5.47, 5.57], [8.54, 9.29, 9.18], [10.01, 4.88, 3.03], [3.99, 5.05, 1.52], [8.81, 11.02, 0.23], [4.17, 2.08, 3.02], [8.22, 2.35, 5.92], [2.58, 0.41, 10.14], [2.48, 6.49, 6.82], [8.34, 5.38, 5.49], [5.56, 6.92, 1.13], [1.66, 7.33, 9.54], [6.89, 3.97, 7.84], [3.88, 7.79, 3.38], [3.87, 9.22, 6.02], [4.77, 10.7, 8.32], [1.55, 8.21, 2.84], [10.79, 2.63, 4.44], [1.67, 6.51, 0.53], [3.45, 9.01, 0.48], [5.31, 2.02, 6.09], [9.17, 11.06, 7.08]]}}, "density": {"method": "The volume that VASP's r²SCAN+rVV10 gave after the learned potential's quench.", "known_error": "It was 4% from the measured density (root mean square) in 45 oxide glasses and dense films.", "g_per_cm3": 3.86}, "thermal_conductivity": {"method": "Calculated by the harmonic theory of Allen and Feldman, in r²SCAN+rVV10 without spin, by our plane-wave PAW DFT code. That relaxed the cell's atoms again at its volume, to 0.003 eV/Å, and found its force constants by perturbation theory, at 500 eV and Γ. They were interpolated to 4×4×4 wavevectors, with the long-ranged forces of the Born charges. A mode's diffusivity sums its couplings to the others by the heat flux, and we gave that sum's delta function a Gaussian's standard deviation of 1.4 meV, which is four spacings of the lower half of the modes. The modes have Bose–Einstein statistics, and the structure is frozen at every temperature. Anharmonicity, the long free paths of sound waves, any electrons' heat and a film's interfaces are left out.", "known_error": "It usually reads low, and it failed its check on films. For about 55 bulk oxide glasses at room temperature, it gave a median 0.8 of the measured value, and 0.65 to 1.1 for eight in ten. About a quarter of those were measured as diffusivities, which we multiplied by our own heat capacities. For 19 oxide and nitride films the median was 0.8 too, but that range was 0.5 to 1.6, and it predicted the changes between one laboratory's films no better than assuming none. In–Zn and In–Ga–Zn oxides read 0.45 to 0.75, and no oxide of Hf or Zr could be checked. Other temperatures are nearly unchecked, and the cold values can be much lower still, as Si₃N₄'s was at 100 K.", "cautions": ["Some of these results are doubtful; see the notes after them."], "at_300_k_w_per_m_k": 0.64, "along_x_y_and_z_at_300_k_w_per_m_k": [0.613, 0.657, 0.65], "by_temperature_w_per_m_k": {"100 K": 0.331, "150 K": 0.451, "200 K": 0.536, "250 K": 0.596, "300 K": 0.64, "400 K": 0.699, "500 K": 0.735, "600 K": 0.758}, "notes_on_the_results": {"cautions": ["In this cell, some interpolated modes away from Γ are imaginary, and are left out."]}}, "dielectric_response": {"method": "Perturbation theory in r²SCAN+rVV10 by our DFT code, on a shifted 2×2×2 mesh, with the ions' part from the harmonic modes at Γ. One soft mode can dominate that part in a cell.", "known_error": "These weren't themselves checked against measurements. In 356 oxide cells both constants were a median 2% above those of a method in VASP, whose static constant erred by about 25% against measured oxides. That one was 1.6 to 1.8 times too high for five of nine films with much La or Zr, and only 0.4 to 0.6 of the four highest measured constants, those of Nb₂O₅, SrTa₂O₆, LaLuO₃ and a bismuth borate.", "electronic_dielectric_constant": 3.35, "static_dielectric_constant": 11.3, "mean_born_charges_e": {"Ba": 2.68, "Mg": 1.99, "N": -2.32, "O": -1.96, "Si": 2.97}}, "notes_on_the_results": {"remarks": ["One melt gave no relaxation. The relaxation stalled."]}, "run_times": ["r²SCAN+rVV10 relaxation, perturbation theory with a field and Allen–Feldman sums in our DFT code (99 atoms): 476 s on 16 vCPUs (AMD EPYC)."]}